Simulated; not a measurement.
{"formula": "Mo2Te3Se", "space_group": "Pm", "property": "band gap", "method": {"name": "HSE06, without phonons or spin–orbit coupling, but for the values that name the coupling", "program": "dft", "known_error": "In our tests HSE06 closed several narrow gaps, of up to 0.3 eV, and an optical one of 0.75 eV. A zero can also be false where the real crystal has a lower symmetry."}, "notes": ["The calculation keeps the crystal's symmetry, so it could miss a gap that needs orbitals or charges to order, or atoms to pair."], "caution": "The crystal's structure or ground state is in some doubt; see the notes after the results.", "structure": {"cell": {"a": 6.31, "b": 3.408, "c": 7.03, "beta": 90.84}, "sites": [["Mo", "1a", 0, 0, 0], ["Mo", "1b", 0.3602, 0.5, 0.0253], ["Te", "1a", 0.2647, 0, 0.3052], ["Te", "1a", 0.607, 0, 0.7964], ["Te", "1b", 0.7516, 0.5, 0.2257], ["Se", "1b", 0.0926, 0.5, 0.7542]], "relaxed_in": "r²SCAN+rVV10", "starting_structure": "a calculated one from the Open Quantum Materials Database"}, "values": {"band_gap_eV": 0.0, "band_gap_with_spin_orbit_eV": 0.0}, "ground_state": {"method": "r²SCAN+rVV10", "program": "dft", "energy_above_hull_meV_per_atom": 28, "band_gap_eV": 0.0, "band_gap_with_spin_orbit_eV": 0.0, "magnetic_order": "none"}, "notes_on_the_results": {"notes": ["The valence and conduction bands overlap, by at least 0.34 eV.", "When HSE06 is made self-consistent with spin–orbit coupling, any gap is still under 0.05 eV.", "The remaining notes are on the crystal's structure and ground state.", "Another structure of this formula, one from the Materials Project in space group P3m1, lies 7 meV per atom below the crystal."]}, "run_times": {"this_property": ["HSE06 single point with band energies (6 atoms, 96 k-points, bands at 8 k-points): 23 s on 16 vCPUs (AMD EPYC).", "HSE06 single point (6 atoms, 96 k-points): 18 s on 16 vCPUs (AMD EPYC).", "HSE06+SOC single point with band energies (6 atoms, 96 k-points, bands at 2 k-points): 3.7 min on 16 vCPUs (AMD EPYC).", "Together these used 70 vCPU-minutes."]}}